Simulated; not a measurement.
{"formula": "CsMnUS3", "space_group": "Cmcm", "property": "orbital make-up of the electronic states", "method": {"name": "r²SCAN+rVV10, with Löwdin's projections of the states", "program": "our DFT code", "known_error": "In our tests on 61 crystals, our DFT code and VASP agreed within 0.05 eV on a centre and 1 point on a share nine times in ten, but another choice of orbitals often changes a share by 10 to 60% of itself, and typically moves a centre by 0.1 eV, or by 0.3 for an early metal's d and 0.7 for a metal's p."}, "notes": ["Our DFT code projects the states on free atoms' orbitals, made orthogonal by Löwdin's method, and our own script averages over energy, so counts and shares are approximate.", "A shell's centre is the mean energy of the middle 80% of its filled states, over all its element's atoms, and its marks are the means around their 10% and 90% points. Its count includes its share of the bonds, so a formally empty shell has one too.", "Energies are from the Fermi level, and states are counted down to −12 eV, or −17 for Cs 5p, U 6d and S 3p. A shell may have gaps between its marks, so its centre is a mean and needn't be a level. Weight in a distant band can pull a mark far out, and the centre too.", "In reality the 5f states of U are much changed by spin–orbit coupling and by correlation, which are left out, so their figures are only a rough guide.", "Densities of states are of both spins, and are converged to about 5%, except beside narrow peaks and in dips. Those at the Fermi level are averaged over about 0.1 eV, so beside a steep edge they take in its tail.", "The empty d shell of Cs isn't projected on, though those of Ca, Sr and Ba are. So the other atoms' figures take in part of that weight, and can read up to about a fifth higher than they would beside one of those three.", "The rest of the states lies in shells that aren't named, such as most elements' outer s, or in no orbital, as between the atoms. Most metals' empty p shells aren't projected on, so their neighbours' counts and shares take in part of that weight.", "The d shell of U is wide enough to take in part of the neighbours' states, so its weight in the filled states and at the Fermi level can be too high.", "These states are calculated without spin–orbit coupling, which would split Cs 5p.", "The remaining notes are on the crystal's structure and ground state.", "A partly filled 5f shell has several states in r²SCAN, and a calculation can end in one that is up to 0.1 eV per atom above the lowest, with another gap and another ranking of the magnetic orders.", "The ground state's moments on uranium are the spins alone, without the orbital moments that spin–orbit coupling brings. The real moments on uranium, and their order, may be quite different, or they may vanish.", "r²SCAN puts the filled 5f levels of uranium too high and the empty ones too low, which can close a gap, and then makes its magnetic order unreliable.", "Without a U, r²SCAN+rVV10 can turn an insulating sulfide or selenide with moments into a metal, as r²SCAN did GaV₄S₈ in our tests, though most such metals had no gap in HSE06 either.", "r²SCAN+rVV10 can give a metal moments that are too large, or that the real one lacks, and can choose the wrong order."], "caution": "The crystal's structure or ground state is in some doubt; see the notes after the results.", "values": {"filled_shells": {"Cs 5p": {"electrons_per_atom": 6.0, "centre_eV": -9.56, "lower_mark_eV": -9.9, "upper_mark_eV": -9.2}, "Mn 3d": {"electrons_per_atom": 5.4, "centre_eV": -3.44, "lower_mark_eV": -5.1, "upper_mark_eV": -1.5}, "U 6d": {"electrons_per_atom": 2.4, "centre_eV": null, "lower_mark_eV": null, "upper_mark_eV": -1.6}, "U 5f": {"electrons_per_atom": 3.0, "centre_eV": -0.88, "lower_mark_eV": -3.3, "upper_mark_eV": -0.3}, "S 3p": {"electrons_per_atom": 4.7, "centre_eV": -3.94, "lower_mark_eV": -5.4, "upper_mark_eV": -2.3}}, "states_at_the_fermi_level_per_eV_per_atom": 0.21, "mean_states_per_eV_per_atom_in_ranges_from_the_fermi_level": {"−1.5 to 0 eV": 0.35, "−0.3 to 0 eV": 0.22, "0 to 0.3 eV": 0.25, "0 to 1.5 eV": 0.69}, "shares_at_the_fermi_level_percent": {"U 5f": 45, "U 6d": 24, "Mn 3d": 18, "S 3p": 8, "the rest": 5}, "states_at_the_fermi_level_per_eV_per_atom_of_its_element": {"Mn 3d": 0.23, "U 6d": 0.3, "U 5f": 0.57, "S 3p": 0.032}}, "structure": {"cell": {"a": 4.028, "b": 15.285, "c": 10.663}, "sites": [["Cs", "4c", 0, 0.2643, 0.25], ["Mn", "4c", 0, 0.5413, 0.25], ["U", "4a", 0, 0, 0], ["S", "4c", 0, 0.9519, 0.25], ["S", "8f", 0, 0.3813, 0.5591]], "relaxed_in": "r²SCAN+rVV10", "starting_structure": "a calculated one from the Open Quantum Materials Database"}, "ground_state": {"method": "r²SCAN+rVV10", "program": "our DFT code", "energy_above_hull_meV_per_atom": 3, "magnetic_order": "ferrimagnetic", "kind_of_order_is_decided_in_this_method": false}, "notes_on_the_results": {"notes": ["Part of U 6d lies far down, among the s bands, which pull its lower mark down to −13.6 eV, and can pull its centre too, which comes out at −5.37 eV, so neither is given as a value.", "Within 1.5 eV of the Fermi level the density of states, per eV and atom and averaged over about 0.1 eV, is highest (1.78) at the upper end of that range. Unaveraged, it is under 0.002, as in a gap or a very light band, from about −1.34 to −0.84 eV.", "The remaining notes are on the crystal's structure and ground state.", "The magnetic order is undecided, since the lowest states are too close to rank with confidence."]}, "run_times": {"this_property": ["Our DFT code, r²SCAN+rVV10 single point with density of states (12 atoms, 324 k-points, 2,023-point k-mesh for the density of states, spin-polarised): 1.9 min on 16 vCPUs (AMD EPYC)."]}}